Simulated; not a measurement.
{"formula": "Sr3LaFe2Ta2O12", "space_group": "P1", "property": "magnetic ground state among collinear orders", "method": {"name": "r²SCAN+U (U = 2.5 eV on Fe)", "program": "dft", "known_error": "On oxides and halides with a U in our tests, it told rightly whether a magnet has a net moment or is an antiferromagnet in 158 of 184, missed measured ordered moments by 0.3 μB on average, and gave an order to 10 of 11 that really have none. Its competing phases and elements may have used one too. Put on one zero, their energies agreed within 0.13 meV per atom in nine of ten, but about one magnetic run in fifty ended in another state."}, "notes": ["The moments are spins alone, and a site's is that within a sphere whose radius is about 0.4 of its atom's shortest bond.", "A label such as Fe1 counts that element's sites, in the structure's order.", "The values with spin–orbit coupling rest on a further run, with no atom moved and the spins started along c. All the others leave it out.", "In our tests on oxides, the gap in r²SCAN with a U missed measured ones by 0.5 eV on average, and was about as often too wide as too narrow."], "caution": "Some of these results are doubtful; see the notes after them.", "structure": {"cell": {"a": 5.643, "b": 5.644, "c": 8.007, "alpha": 90.42, "beta": 89.85, "gamma": 89.47}, "sites": [["Sr", "1a", 0, 0, 0], ["Sr", "1a", 0.0137, 0.9534, 0.4967], ["Sr", "1a", 0.5029, 0.4524, 0.4963], ["La", "1a", 0.5087, 0.5134, 0.0052], ["Fe", "1a", 0.0069, 0.4782, 0.7491], ["Fe", "1a", 0.5054, 0.9779, 0.2493], ["Ta", "1a", 0.0068, 0.4749, 0.2521], ["Ta", "1a", 0.5039, 0.9794, 0.7462], ["O", "1a", 0.076, 0.4711, 0.9992], ["O", "1a", 0.2079, 0.1919, 0.2724], ["O", "1a", 0.2331, 0.2005, 0.72], ["O", "1a", 0.2822, 0.704, 0.7173], ["O", "1a", 0.2841, 0.6767, 0.2755], ["O", "1a", 0.445, 0.9566, 0.9885], ["O", "1a", 0.5705, 0.9868, 0.5091], ["O", "1a", 0.7229, 0.2527, 0.7885], ["O", "1a", 0.7236, 0.2787, 0.207], ["O", "1a", 0.7716, 0.7463, 0.783], ["O", "1a", 0.7949, 0.7516, 0.2151], ["O", "1a", 0.9488, 0.4806, 0.496]], "relaxed_in": "r²SCAN+U (U = 2.5 eV on Fe)", "starting_structure": "a calculated one from the Materials Project"}, "values": {"magnetic_order": "antiferromagnetic", "kind_of_order_is_decided_in_this_method": true, "net_moment_μB_per_formula_unit": 0.0, "site_moments_μB": {"Fe1": [4.02, -4.02], "Fe2": [3.46, -3.46], "O1": [0.09, -0.09], "O2": [0.04, -0.04], "O3": [0.08, -0.08], "O4": [0.1, -0.1], "O5": [0.03, -0.03], "O6": [0.03, -0.03], "O8": [0.08, -0.08], "O10": [0.09, -0.09], "O11": [0.04, -0.04], "O12": [0.08, -0.08]}, "with_spin_orbit": {"sizes_of_spin_moments_μB": {"Fe": {"from": 3.46, "to": 4.02}}}, "without_it_on_the_same_k_points": {"sizes_of_spin_moments_μB": {"Fe": {"from": 3.46, "to": 4.02}}}, "list_of_orders": [{"order": "the ground state's order (spins opposed in none of the Fe1–Fe2 pairs at 5.62 Å, half of the Fe1–Fe1 pairs at 5.64 Å and 2/3 of the Fe1–Fe2 pairs at 5.66 Å)", "energy_meV_per_magnetic_atom": -7.6}, {"order": "spins opposed in all of the Fe1–Fe2 pairs at 5.62 Å, half of the Fe1–Fe1 pairs at 5.64 Å and 1/3 of the Fe1–Fe2 pairs at 5.66 Å", "energy_meV_per_magnetic_atom": -7.5}, {"order": "spins opposed in half of the Fe1–Fe2 pairs at 5.62 Å, half of the Fe1–Fe1 pairs at 5.64 Å and half of the Fe1–Fe2 pairs at 5.66 Å", "energy_meV_per_magnetic_atom": -5.3}, {"order": "parallel spins", "energy_meV_per_magnetic_atom": 0}]}, "ground_state": {"method": "r²SCAN+U", "program": "dft", "energy_above_hull_meV_per_atom": 5}, "notes_on_the_results": {"notes": ["By their coarse meshes of k-points, the list's energies can be several meV off.", "The lowest calculated mixture of competing phases rests on the fitted energy of Fe, with which that metal's compounds are usually off by 0.1 eV for each of its atoms, and seldom by over 0.3. Alloys and other metal-rich compounds of Fe are left out in r²SCAN+U, and one of them might lower the mixture.", "Spins are parallel out to 5.62 Å, and opposed in half of the Fe1–Fe1 pairs at 5.64 Å and in half of the Fe2–Fe2 pairs at 5.64 Å. The spins form alternating (0 1 −1) layers, 4.6 Å apart.", "This is the lowest state found from 17 collinear starts. The list's distances and energies, per Fe, are from rougher runs with fewer k-points, on the structure relaxed from parallel spins. With the full k-points, and relaxed only where that promised a gain, this state lies 7.6 meV per Fe below parallel spins. Relaxing this order promised next to no gain, so its structure is the one to which the parallel start relaxed. The list leaves out further states, from −4.1 up.", "The electrons with a U may settle in several states, and this is the lowest that a search found in this cell."]}}